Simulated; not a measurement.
{"formula": "SrEuAg2Te2F2", "space_group": "P4mm", "property": "relaxed structure and formation energy", "method": {"name": "r²SCAN", "program": "dft", "known_error": "On compounds other than oxides and halides in our tests, it missed measured formation enthalpies by 0.06 eV per atom and volumes by 1.6% on average. Its competing phases and elements may have used any of our builds. Put on one zero, their energies agreed within 0.13 meV per atom in nine of ten, but about one magnetic run in fifty ended in another state."}, "notes": ["A learned potential took the relaxation's first steps, and DFT finished it. No distortion of lower symmetry was looked for, except any that an order of spins or orbitals brings, so the crystal may be unstable against one.", "The values with spin–orbit coupling rest on a further run, with no atom moved and the spins started along c. All the others leave it out.", "The hull is built from a list of measured and predicted phases of these elements, in the same method. Most of those were relaxed by a learned potential and then loosely by DFT, which in a few left the potential's cell as it was.", "In our tests the cohesive energies of 22 transition metals missed by 0.4 eV per atom on average, and a compound carries its elements' errors in proportion.", "A label such as Te1 counts that element's sites, in the structure's order.", "Our list of phases has no other structure of this formula, so none was compared.", "r²SCAN can make the volume of a compound of divalent Eu 5% too small.", "Its two gaps alone don't show whether spin–orbit coupling has inverted the bands.", "With spin–orbit coupling a gap in r²SCAN is usually too narrow, unless the bands are inverted, so it needn't be nearer the real one than the gap without.", "r²SCAN can choose the wrong magnetic order, or give one to a crystal that really has none."], "caution": "Some of these results are doubtful; see the notes after them.", "values": {"formation_energy_eV_per_atom": -2.122, "energy_above_hull_meV_per_atom": 7, "cohesive_energy_eV_per_atom": 4.12, "band_gap_eV": 0.47, "gap_is_direct": false, "least_direct_gap_eV": 0.5, "density_g_per_cm3": 6.9, "volume_Å3_per_atom": 22.51, "magnetic_order": "ferromagnetic", "kind_of_order_is_decided_in_this_method": false, "net_moment_μB_per_formula_unit": 7.0, "formation_energy_with_spin_orbit_eV_per_atom": -2.115, "band_gap_with_spin_orbit_eV": 0.2, "dimensions_of_bonding": 3, "is_polar": true, "nearest_neighbours_Å": {"Sr–F": 2.52, "Eu–F": 2.54, "Ag–Te": 2.9}, "neighbours": {"Ag": "4 Te at 2.90 Å and 4 Ag at 3.05 Å [AgTe₄ tetrahedron, angles 96 to 117°]", "Sr": "4 F at 2.52 Å and 4 Te at 3.46 Å [SrF₄Te₄ square antiprism; 1 more Te at 4.18 Å]", "Eu": "4 F at 2.54 Å and 4 Te at 3.41 Å [EuF₄Te₄ square antiprism]", "Te1": "4 Ag at 2.90 Å and 4 Eu at 3.41 Å", "Te2": "4 Ag at 2.90 Å and 4 Sr at 3.46 Å", "F": "2 Sr at 2.52 Å and 2 Eu at 2.54 Å"}, "lowest_mixture_of_other_formulas": [{"formula": "SrAgTeF", "space_group": "P4/nmm", "share_of_atoms": 0.5, "formation_energy_eV_per_atom": -2.155, "structure_is_from": "the Materials Project"}, {"formula": "Eu5F12", "space_group": "I4/m", "share_of_atoms": 0.177, "formation_energy_eV_per_atom": -4.224, "structure_is_from": "our own calculations"}, {"formula": "Ag2Te", "space_group": "P2_1/c", "share_of_atoms": 0.156, "formation_energy_eV_per_atom": -0.103, "structure_is_from": "our own calculations"}, {"formula": "EuTe", "space_group": "Fm-3m", "share_of_atoms": 0.146, "formation_energy_eV_per_atom": -1.968, "structure_is_from": "the Materials Project"}, {"formula": "Ag", "share_of_atoms": 0.021}], "energy_above_that_mixture_meV_per_atom": 7}, "structure": {"cell": {"a": 4.312, "c": 9.686}, "sites": [["Ag", "2c", 0.5, 0, 0], ["Sr", "1a", 0, 0, 0.3684], ["Eu", "1b", 0.5, 0.5, 0.6412], ["Te", "1a", 0, 0, 0.7998], ["Te", "1b", 0.5, 0.5, 0.2002], ["F", "2c", 0.5, 0, 0.503]], "relaxed_in": "r²SCAN", "before_relaxation": {"source": "a calculated one from the Open Quantum Materials Database", "space_group": "P4mm", "cell": {"a": 4.281, "c": 9.459}, "sites": [["Ag", "2c", 0.5, 0, 0], ["Sr", "1a", 0, 0, 0.366], ["Eu", "1b", 0.5, 0.5, 0.6332], ["Te", "1a", 0, 0, 0.7981], ["Te", "1b", 0.5, 0.5, 0.2077], ["F", "2c", 0.5, 0, 0.5114]]}}, "notes_on_the_results": {"notes": ["Another state ties with parallel spins, which are shown by convention.", "The lowest orders that were compared lie within 1 meV per magnetic atom of each other, so in this method the crystal would order only below about 10 K, if at all, unless other pairs of spins couple more strongly.", "Through its 4 Te, Ag shares edges with 4 Ag, 2 Sr and 2 Eu, and corners with 4 Ag (Ag–Te–Ag 96°), 4 Sr and 4 Eu. Through its 4 Te and 4 F, Sr shares faces with 4 Sr, edges with 4 Ag and 4 Eu, and corners with 8 Ag and 4 Sr. Through its 4 Te and 4 F, Eu shares faces with 4 Eu, edges with 4 Ag and 4 Sr, and corners with 8 Ag and 4 Eu.", "The formation energy is relative to fcc Ag, fcc Sr (ferromagnetic in r²SCAN, unlike the real metal; the moments lower that metal by about 8 meV per Sr atom), distorted bcc Eu (antiferromagnetic in r²SCAN), trigonal Te and F₂ molecules.", "The magnetic order is undecided, since the lowest states are too close to rank with confidence.", "The gap depends on the order: in r²SCAN and on the same k-points, another state, with opposed spins and no net moment, has a gap that is 0.10 eV wider.", "The band gap is indirect, from A to Γ. Both edges of the gap belong to the majority spin. The least direct gap within one spin lies at Γ. r²SCAN puts europium's filled 4f states too high, so the real gap may be much wider than r²SCAN's."]}, "run_times": {"relaxation_and_ground_state": ["The learned potential PET-OMat, first guess at the structure, which DFT may not use (8 atoms): 8 s on 4 vCPUs (Intel Xeon).", "r²SCAN single point, 13 runs (spin-polarised): from 15 s (8 atoms, 64 k-points) to 66 s (16 atoms, 108 k-points) on 4 vCPUs (Intel Xeon), summing to 7.5 min.", "r²SCAN relaxation (8 atoms, 100 k-points, spin-polarised, 5 steps): 31 s on 4 vCPUs (Intel Xeon).", "r²SCAN single point with band energies (8 atoms, 216 k-points, bands at 92 k-points, spin-polarised): 11 s on 16 vCPUs (AMD EPYC).", "r²SCAN single point with band energies, 2 runs (8 atoms, spin-polarised): 21 s (64 k-points, bands at 13 k-points) and 34 s (216 k-points, bands at 11 k-points) on 4 vCPUs (Intel Xeon).", "r²SCAN+SOC single point with band energies (8 atoms, 64 k-points, bands at 13 k-points): 42 s on 4 vCPUs (Intel Xeon).", "r²SCAN+SOC single point with band energies (8 atoms, 64 k-points, with a search for the band edges over many further k-points): 8 s on 16 vCPUs (AMD EPYC).", "Together these used 44 vCPU-minutes."]}}